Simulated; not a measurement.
{"formula": "CuMg14AlO16", "space_group": "Pmmm", "property": "Bader charges", "method": {"name": "r²SCAN, with Bader's analysis of the density", "program": "our DFT code", "known_error": "In our tests on over 100 crystals, our DFT code's and VASP's mean charges of an element differed by 0.01 e in the median, and by about 0.3 e at most, in perchlorates, where our DFT code's match a calculation with all the electrons."}, "notes": ["Sites are numbered by element in the order of the structure's list, and are given only where an element's atoms differ by 0.05 e or more.", "A Bader charge is not an oxidation state: in a salt it's usually smaller, and in an alloy it also counts how the atoms share the space.", "Our own script averages the atoms' charges, and gives any maximum of the density on a bond between two like atoms of a non-metal or metalloid to those atoms.", "The remaining notes are on the crystal's structure and ground state.", "r²SCAN binds monovalent Cu in oxides too weakly against divalent Cu and the metal, by about 0.1 eV for each Cu atom in our test against measurement. So it makes Cu₂O unstable against CuO and Cu, though the real one is stable.", "r²SCAN puts Cu's and Ag's filled d levels too high, so such a compound's gap is typically 0.8 to 1.5 eV too narrow, and can close."], "caution": "The crystal's structure or ground state is in some doubt; see the notes after the results.", "values": {"mean_charges_e": {"Cu": 0.62, "Mg": 1.74, "Al": 2.57, "O": -1.73}, "charges_of_unlike_sites_e": {"O1": -1.6, "O2": -1.75, "O3": -1.74, "O4": -1.74, "O5": -1.69, "O6": -1.75, "O7": -1.72, "O8": -1.74, "O9": -1.74}, "mean_basin_volumes_Å3": {"Cu": 10.7, "Mg": 4.5, "Al": 3.3, "O": 13.8}}, "structure": {"cell": {"a": 4.176, "b": 8.404, "c": 8.468}, "sites": [["Cu", "1a", 0, 0, 0], ["Mg", "1e", 0, 0.5, 0], ["Mg", "1g", 0, 0.5, 0.5], ["Mg", "2o", 0.5, 0.2472, 0], ["Mg", "2p", 0.5, 0.2499, 0.5], ["Mg", "2s", 0.5, 0, 0.2447], ["Mg", "2t", 0.5, 0.5, 0.248], ["Mg", "4u", 0, 0.2477, 0.2453], ["Al", "1c", 0, 0, 0.5], ["O", "1b", 0.5, 0, 0], ["O", "1d", 0.5, 0, 0.5], ["O", "1f", 0.5, 0.5, 0], ["O", "1h", 0.5, 0.5, 0.5], ["O", "2m", 0, 0.262, 0], ["O", "2n", 0, 0.237, 0.5], ["O", "2q", 0, 0, 0.2844], ["O", "2r", 0, 0.5, 0.2558], ["O", "4v", 0.5, 0.2486, 0.2507]], "relaxed_in": "r²SCAN", "starting_structure": "a calculated one from the Materials Project"}, "ground_state": {"method": "r²SCAN", "program": "our DFT code", "energy_above_hull_meV_per_atom": 55, "magnetic_order": "none"}, "notes_on_the_results": {"notes": ["The remaining notes are on the crystal's structure and ground state.", "Learned potentials relaxed some other structures of this formula and put them higher, and DFT didn't calculate them, so one may still be lower."]}, "run_times": {"this_property": ["Our DFT code, r²SCAN single point with Bader charges (32 atoms, 160 k-points): 15 s on 16 vCPUs (AMD EPYC)."]}}